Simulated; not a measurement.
{"formula": "Ni", "space_group": "Fm-3m", "property": "band gap", "method": {"name": "HSE06, without phonons or spin–orbit coupling", "program": "dft", "known_error": "In our tests HSE06 closed several narrow gaps, of up to 0.3 eV, and an optical one of 0.75 eV. A zero can also be false where the real crystal has a lower symmetry."}, "notes": ["The remaining notes are on the crystal's structure and ground state.", "r²SCAN can give a metal moments that are too large, or that the real one lacks, and can choose the wrong order."], "caution": "The crystal's structure or ground state is in some doubt; see the notes after the results.", "values": {"band_gap_eV": 0.0}, "measured": ["Measured: band gap 0 eV (a metal, no gap)."], "structure": {"cell": {"a": 3.478}, "sites": [["Ni", "4a", 0, 0, 0]], "relaxed_in": "r²SCAN", "starting_structure": "a measured one from the Crystallography Open Database"}, "ground_state": {"method": "r²SCAN", "program": "dft", "energy_above_hull_meV_per_atom": 0, "band_gap_eV": 0.0, "magnetic_order": "ferromagnetic"}, "notes_on_the_results": {"notes": ["Neither spin has a gap at the Fermi level in HSE06.", "The remaining notes are on the crystal's structure and ground state.", "Only estimates put some other structures of this formula higher, so one may still be lower. They rest partly on a stored DFT result in the DFT code's r²SCAN, and partly on a structure that a learned potential relaxed, and DFT didn't."]}, "run_times": {"this_property": ["HSE06 single point with band energies (1 atom, 11×11×11 k-mesh, bands at 7 k-points, spin-polarised): 36 s on 16 vCPUs (AMD EPYC).", "HSE06 single point (1 atom, 11×11×11 k-mesh, spin-polarised): 9 s on 16 vCPUs (AMD EPYC).", "Together these used 12 vCPU-minutes."]}}